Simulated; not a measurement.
{"formula": "VCrGa", "space_group": "C2/m", "property": "orbital make-up of the electronic states", "method": {"name": "r²SCAN, with Löwdin's projections of the states", "program": "our DFT code", "known_error": "In our tests on 61 crystals, our DFT code and VASP agreed within 0.05 eV on a centre and 1 point on a share nine times in ten, but another choice of orbitals often changes a share by 10 to 60% of itself, and typically moves a centre by 0.1 eV, or by 0.3 for an early metal's d and 0.7 for a metal's p."}, "notes": ["Our DFT code projects the states on free atoms' orbitals, made orthogonal by Löwdin's method, and our own script averages over energy, so counts and shares are approximate.", "A shell's centre is the mean energy of the middle 80% of its filled states, over all its element's atoms, and its marks are the means around their 10% and 90% points. Its count includes its share of the bonds, so a formally empty shell has one too.", "Energies are from the Fermi level, and states are counted down to −17 eV. A shell may have gaps between its marks, so its centre is a mean and needn't be a level. Weight in a distant band can pull a mark far out, and the centre too.", "Densities of states are of both spins, and are converged to about 5%, except beside narrow peaks and in dips. Those at the Fermi level are averaged over about 0.1 eV, so beside a steep edge they take in its tail.", "The rest of the states lies in shells that aren't named, such as most elements' outer s, or in no orbital, as between the atoms. Most metals' empty p shells aren't projected on, so their neighbours' counts and shares take in part of that weight.", "The remaining notes are on the crystal's structure and ground state.", "r²SCAN puts the magnetic metals Cr, Fe and Co too low in energy beside many of their compounds, so one that has been made can seem unstable, most of all where that element is among its competing phases.", "r²SCAN can give a metal moments that are too large, or that the real one lacks, and can choose the wrong order."], "values": {"filled_shells": {"V 3d": {"electrons_per_atom": 3.9, "centre_eV": -1.42, "lower_mark_eV": -3.6, "upper_mark_eV": -0.4}, "Cr 3d": {"electrons_per_atom": 5.2, "centre_eV": -1.74, "lower_mark_eV": -3.6, "upper_mark_eV": -0.6}, "Ga 4s": {"electrons_per_atom": 1.1, "centre_eV": -7.35, "lower_mark_eV": -9.5, "upper_mark_eV": -3.1}, "Ga 4p": {"electrons_per_atom": 2.5, "centre_eV": -3.47, "lower_mark_eV": -7.0, "upper_mark_eV": -1.2}}, "states_at_the_fermi_level_per_eV_per_atom": 0.38, "mean_states_per_eV_per_atom_in_ranges_from_the_fermi_level": {"−1.5 to 0 eV": 1.23, "−0.3 to 0 eV": 0.53, "0 to 0.3 eV": 0.41, "0 to 1.5 eV": 0.46}, "shares_at_the_fermi_level_percent": {"V 3d": 51, "Cr 3d": 35, "Ga 4p": 6, "Ga 4s": 1, "the rest": 7}, "states_at_the_fermi_level_per_eV_per_atom_of_its_element": {"V 3d": 0.57, "Cr 3d": 0.4, "Ga 4s": 0.008, "Ga 4p": 0.073}}, "structure": {"cell": {"a": 8.993, "b": 4.216, "c": 5.208, "beta": 125.5}, "sites": [["V", "4i", 0.1704, 0, 0.1087], ["Cr", "4i", 0.1638, 0, 0.599], ["Ga", "4i", 0.4973, 0, 0.7484]], "relaxed_in": "r²SCAN", "starting_structure": "a calculated one from the Alexandria database"}, "ground_state": {"method": "r²SCAN", "program": "our DFT code", "energy_above_hull_meV_per_atom": 98, "magnetic_order": "antiferromagnetic"}, "notes_on_the_results": {"notes": ["Within 1.5 eV of the Fermi level the density of states, per eV and atom and averaged over about 0.1 eV, is highest (1.64) at −1.10 eV. It stays above half of that from −2.33 to −0.28 eV, which reaches beyond those 1.5 eV. Within 1.5 eV of the Fermi level it is lowest (0.13) at +0.95 eV.", "The remaining notes are on the crystal's structure and ground state.", "The crystal lies 98 meV per atom above another structure of this formula, one from Alexandria in space group I4mm."]}, "run_times": {"this_property": ["Our DFT code, r²SCAN single point with density of states (12 atoms, 315 k-points, 1,872-point k-mesh for the density of states, spin-polarised): 2.0 min on 16 vCPUs (Intel Xeon)."]}}